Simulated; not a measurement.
{"formula": "HfCoSn", "space_group": "F-43m", "property": "altermagnetism and spin splitting", "method": {"name": "r²SCAN", "program": "dft", "known_error": "Its classing of a given order agreed with a second analysis for all 137 antiferromagnets in our tests, so it is as sure as the calculated order and structure."}, "notes": ["The values leave out spin–orbit coupling.", "The remaining notes are on the crystal's structure and ground state.", "r²SCAN puts the magnetic metals Cr, Fe and Co too low in energy beside many of their compounds, so one that has been made can seem unstable, most of all where that element is among its competing phases.", "r²SCAN can give a metal moments that are too large, or that the real one lacks, and can choose the wrong order."], "caution": "The crystal's structure or ground state is in some doubt; see the notes after the results.", "values": {"is_altermagnet": false, "largest_spin_moment_within_a_sphere_μB": 1.02}, "structure": {"cell": {"a": 6.109}, "sites": [["Hf", "4a", 0, 0, 0], ["Co", "4c", 0.25, 0.25, 0.25], ["Sn", "4b", 0.5, 0.5, 0.5]], "relaxed_in": "r²SCAN", "starting_structure": "a calculated one from the Alexandria database"}, "ground_state": {"method": "r²SCAN", "program": "dft", "energy_above_hull_meV_per_atom": 38, "magnetic_order": "antiferromagnetic"}, "notes_on_the_results": {"notes": ["In the calculated order, spins are opposed in 2/3 of the Co–Co pairs at 4.32 Å and in none at 6.11 Å. The real crystal's pattern can be another.", "It isn't an altermagnet, since a translation takes one spin's atoms to the other's, which makes the two spins' bands the same at every k-point. None of the orders that were searched is one.", "The remaining notes are on the crystal's structure and ground state.", "Another structure of this formula, one from the Materials Project in space group P-62m, lies 24 meV per atom below the crystal.", "In its magnetic order, a distortion strains the crystal by up to 0.2%, which is averaged out in the structure that is given."]}}